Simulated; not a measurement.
{"material": "CaHfO₃/KSbO₃ on DyScO₃(001)", "family": "junctions of perovskite oxides", "design": {"substrate": "DyScO3", "face": "001", "first": "CaHfO3", "second": "KSbO3"}, "method": "PAW at 520 eV. Each layer is relaxed in r²SCAN as a strained bulk crystal. Its band edges are those of a dielectric-dependent hybrid, which is PBE0 with its share of exact exchange set once to the inverse of the layer's electronic permittivity in r²SCAN. r²SCAN adds the shifts from a finer k-mesh and from spin–orbit coupling. The potentials at the atoms of an r²SCAN superlattice line up the two layers, whose middles are held while the interfaces relax, and the barriers are the mean of its two interfaces'.", "check_against_measurements": {"summary": "The barrier for holes was compared with five measured junctions (Schafranek et al., 2011; Treske et al., 2015; Baniecki et al., 2017; Kim et al., 2019; Hoffmann et al., 2026), which are too few for a verdict. Two of the five are photoemission values that their authors think 0.3 and 0.4 eV too small, and two more junctions were left out since laboratories disagree. Its mean error was 0.58 eV in a value, more than the measured values' mean size of 0.34 eV, and 0.43 eV in a change between two junctions, which beats predicting no change (0.73 eV) only through one of the five. Two barriers calculated as 1.1 eV were measured as 0.16 and 0.30 eV, and one calculated as −0.54 eV as 0.15 eV. HSE06, which hadn't been chosen beforehand, did better on the same five, with 0.37 eV in a value and 0.16 eV in a change. The barrier for electrons did worse than predicting no change, with a mean error of 1.2 eV on six junctions, whose values were derived from valence offsets and gaps, or from tunnelling fits that their authors call underestimates (Kim et al., 2017 and 2019; Cho et al., 2021). Alloys and the gaps are unchecked.", "properties": {"barrier for holes": {"bar": "missed, with too few cases, an error in a change of 0.43 eV, against a bar of 0.35 and 0.73 for predicting no change, and an error in a value of 0.58 eV, against a bar of 0.17", "least_change_taken_as_resolved": "0.75 eV"}}, "failed": {"barrier for electrons": "an error in a change of 0.83 eV, against a bar of 0.13 and 0.27 for predicting no change"}}, "no_result": "A layer has next to no gap in r²SCAN, so it has no permittivity to set the hybrid by.", "run_times": ["r²SCAN relaxation of a strained layer in the DFT code, 4 runs (20 atoms): 28 to 90 s each on 16 vCPUs (AMD EPYC, Intel Xeon).", "r²SCAN bands and permittivity of a strained layer in the DFT code (20 atoms): 83 s on 16 vCPUs (AMD EPYC).", "r²SCAN bands and permittivity of a strained layer in the DFT code, with no result: 6 s on 16 vCPUs (AMD EPYC).", "r²SCAN relaxation of the superlattice (120 atoms): 427 s on 16 vCPUs (Intel Xeon)."]}